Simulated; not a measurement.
{"property": "formation energy of a vacancy, by several methods", "host": "KCl", "host_structure": "rock-salt", "defect": "neutral vacancy of Cl", "charge": 0, "unpaired_electrons": 1, "definition": "The energy to take one atom of Cl out of the crystal and into half a free Cl₂ molecule, which each method calculates in a box of 11 Å at Γ, with no empirical correction. The vacancy was relaxed from one slightly shaken start, and no other form or spin was sought. The neutral state needn't be the stable one.", "in_every_method": "The structures are r²SCAN's, in fixed supercells on the host's r²SCAN lattice, and the other methods' values are at those. A method shares the doubts of those that it builds on. There is no zero-point, thermal or spin–orbit term, and the two functionals have no added dispersion term. The number of unpaired electrons is held.", "check_against_measurements": "The measured energies are few and unsure, and were converted to these references. Those of O vacancies are in MgO, SrO, BaO, Cu₂O and ThO₂, where ThO₂'s is of an ionised vacancy, and the methods agree far better with each other than with MgO's, BaO's and ThO₂'s. Those of F centres are in CsCl, CsBr and CsI.", "methods": [{"method": "r²SCAN", "program": "dft", "how": "Plane-wave PAW DFT at 520 eV, in 216 sites. The structures were relaxed with Γ alone, and the value is from single points with one mean-value k-point.", "known_error": "It missed 5 measured O vacancies by 0.98 eV on average (at worst 1.89 too low), and 3 F centres by 0.27.", "formation_energy_eV": 4.89}, {"method": "HSE06", "program": "dft", "how": "r²SCAN's value, plus the change from r²SCAN to HSE06 in self-consistent single points, in 64 sites at 520 eV with one mean-value k-point.", "known_error": "It missed 5 measured O vacancies by 1.25 eV on average (at worst 2.31 too low), and 3 F centres by 0.53.", "formation_energy_eV": 4.67}, {"method": "RPA+ on r²SCAN's orbitals", "program": "dft", "how": "r²SCAN's value, plus the change from r²SCAN to exact exchange with random-phase correlation and a local short-range correction, evaluated once on r²SCAN's orbitals. That is for the whole cell of 64 sites at 500 eV, without the cores' correlation, at the one k-point (½, ½, 0).", "known_error": "It missed 5 measured O vacancies by 0.90 eV on average (at worst 1.82 too low), and 3 F centres by 0.13.", "formation_energy_eV": 4.95, "each_run_with_its_scf": ["34.4 minutes on 32 vCPUs, with 17 GiB", "19.6 minutes on 32 vCPUs, with 21 GiB", "0.3 minutes on 32 vCPUs, with 3 GiB"]}, {"method": "RPA+ on HSE06's orbitals", "program": "dft", "how": "HSE06's value, plus the change from HSE06 to exact exchange with random-phase correlation and a local short-range correction, evaluated once on HSE06's orbitals. That is for the whole cell of 64 sites at 500 eV, without the cores' correlation, at the one k-point (½, ½, 0).", "known_error": "It missed 5 measured O vacancies by 0.86 eV on average (at worst 1.76 too low), and 3 F centres by 0.12.", "formation_energy_eV": 4.98, "each_run_with_its_scf": ["23.4 minutes on 32 vCPUs, with 20 GiB", "25.4 minutes on 32 vCPUs, with 26 GiB", "0.4 minutes on 32 vCPUs, with 3 GiB"]}, {"method": "CCSD(T) embedded in RPA+", "program": "dft", "how": "The value in RPA+ on HSE06's orbitals, plus the change when coupled cluster with singles, doubles and perturbative triples replaces it for 56 electrons on and around 1 Cl and 6 K in the perfect crystal, and for the same region with its defect, in the same cell and at the same k-point. It keeps about 8 to 11 virtual natural orbitals for each occupied one, with an MP2 correction for more. The rest of the crystal stays in RPA+. The molecule is wholly in CCSD(T).", "known_error": "It missed 5 measured O vacancies by 0.84 eV on average (at worst 1.71 too low), and 3 F centres by 0.05. More virtual orbitals raised MgO's by 0.03 eV, but a Schottky pair's in NaCl by 0.27. No larger region was tried, and it could move a value by tenths of an eV.", "formation_energy_eV": 5.08, "each_run_with_its_scf_and_rpa": ["99.3 minutes on 32 vCPUs, with 37 GiB", "101.2 minutes on 32 vCPUs, with 42 GiB", "0.4 minutes on 32 vCPUs, with 3 GiB", "2.0 minutes on 32 vCPUs, with 6 GiB"]}], "warnings_in_those_runs": {"correlation_precision": "With these settings, the correlated method runs partly below double precision."}, "structures": {"about": "r²SCAN's places in the smaller cell, in Å, of the atoms near the change, in the perfect crystal and then with each defect. A star marks CCSD(T)'s region.", "unit_cell_ang": [[6.298, 0.0, 0.0], [0.0, 6.298, 0.0], [0.0, 0.0, 6.298]], "supercell_ang": [[12.597, 0.0, 0.0], [0.0, 12.597, 0.0], [0.0, 0.0, 12.597]], "atoms": ["Cl* 0.00 0.00 0.00 → absent", "K* -3.15 0.00 0.00 → -3.17 0.00 0.00", "K* 0.00 0.00 3.15 → 0.00 0.00 3.17", "K* 0.00 3.15 0.00 → 0.00 3.17 0.00", "K* 0.00 0.00 -3.15 → 0.00 0.00 -3.17", "K* 0.00 -3.15 0.00 → 0.00 -3.17 0.00", "K* 3.15 0.00 0.00 → 3.17 0.00 0.00"]}, "run_times": ["r²SCAN relaxation of the crystal, in the DFT code (8 atoms): 19 s on 16 vCPUs (AMD EPYC).", "r²SCAN relaxation, in the DFT code, 3 runs (2 to 215 atoms): 9 to 87 s each on 16 vCPUs (AMD EPYC).", "r²SCAN single point, in the DFT code, 5 runs (2 to 216 atoms): 7 to 194 s each on 16 vCPUs (AMD EPYC, Intel Xeon).", "HSE06 single point, in the DFT code, 3 runs (2 to 64 atoms): 8 to 138 s each on 16 vCPUs (AMD EPYC).", "RPA+ single point, in the DFT code, 4 runs (2 to 64 atoms): 18 to 2,064 s each on 32 vCPUs (Intel Xeon).", "RPA+ single point on r²SCAN's orbitals, in the DFT code (63 atoms): 1,177 s on 32 vCPUs (AMD EPYC).", "RPA+ single point on HSE06's orbitals, in the DFT code (63 atoms): 1,523 s on 32 vCPUs (AMD EPYC).", "CCSD(T) within RPA+ single point, in the DFT code, 2 runs (2 to 64 atoms): 122 to 5,962 s each on 32 vCPUs (Intel Xeon).", "CCSD(T) within RPA+ single point on HSE06's orbitals, in the DFT code (63 atoms): 6,077 s on 32 vCPUs (AMD EPYC)."]}